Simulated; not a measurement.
{"series": "A free film of tetragonal (P4₂/nmc) ZrO2 with (101) faces, 6 layers of cations thick, at its crystal's own lattice, with both faces ended alike, doped with 1 × (2 N for O and 1 O vacancy) in the cell", "what_changes": "the ending", "about": "These values are gathered from the members' own records, and the series may have further members that aren't given here. A pair of members is compared in the methods that have both. The methods disagree on it if two put it in opposite orders, each by more than any stated margin, and it's otherwise too close to tell if one is within that margin. Signs are counted likewise. A percentage is null where the mean size is within the margin. Agreement between methods doesn't show that they're right.", "quantities": [{"quantity": "the segregation energy from the middle to the top layer, in eV for each atom of the first-named dopant", "methods_and_checks": ["Single points, in VASP unless another code is named, on r²SCAN+rVV10 structures that the learned potential PET-MAD searched, at 0 K with static nuclei. One-shot HSE06 is HSE06's energy and levels on r²SCAN+rVV10's orbitals, without self-consistency. Each member is in the lowest form that was found to keep its phase and its dopants' depth, and their sites in those needn't be alike. r²SCAN+rVV10's segregation energies, against 4 estimated from annealed surfaces (Y in ZrO2 and Al2O3, Ca in MgO and Mg in Al2O3): 143% off on average (our mark is 50%), and 3 are too large in size; 4 of 4 have the right sign. This missed our marks. Their trends across dopants, and the solution energies, are unchecked. A search with twice the effort, from another seed, found a lower form, by over 0.05 eV a cell, in 3 of 35 of the dopants' depths that keep their phase. The largest gain was 1.05 eV a cell, or 70% of their mean solution energy."], "members": [{"member": "bare", "note": "Its record lists doubts. With the dopants in the middle, the bonds of a face's layer change by 0.38 Å, though the film passes our mark, so the values that count from it include that rearrangement.", "r²SCAN+rVV10": -0.485, "r²SCAN": -0.497, "PBEsol": -0.488, "LDA": -0.483, "one-shot HSE06": -0.525}, {"member": "2 × (H2O taken up) on each face", "note": "Its record lists doubts.", "r²SCAN+rVV10": -1.727, "r²SCAN": -1.663, "PBEsol": -1.544, "LDA": -1.736, "one-shot HSE06": -1.59}], "agreement": {"margin": 0.03, "all methods": {"on_each_member's_sign": {"agree": 2, "disagree": 0}, "on_each_pair's_order": {"agree": 1, "disagree": 0}}, "r²SCAN against r²SCAN+rVV10": {"on_each_member's_sign": {"agree": 2, "disagree": 0}, "on_each_pair's_order": {"agree": 1, "disagree": 0}, "mean_difference": 0.026, "mean_absolute_difference_as_percent_of_the_mean_size": 3.4, "mean_absolute_difference_in_changes_between_members_as_percent_of_their_mean_size": 6.1}, "PBEsol against r²SCAN+rVV10": {"on_each_member's_sign": {"agree": 2, "disagree": 0}, "on_each_pair's_order": {"agree": 1, "disagree": 0}, "mean_difference": 0.09, "mean_absolute_difference_as_percent_of_the_mean_size": 8.4, "mean_absolute_difference_in_changes_between_members_as_percent_of_their_mean_size": 15.0}, "LDA against r²SCAN+rVV10": {"on_each_member's_sign": {"agree": 2, "disagree": 0}, "on_each_pair's_order": {"agree": 1, "disagree": 0}, "mean_difference": -0.0035, "mean_absolute_difference_as_percent_of_the_mean_size": 0.5, "mean_absolute_difference_in_changes_between_members_as_percent_of_their_mean_size": 0.9}, "one-shot HSE06 against r²SCAN+rVV10": {"on_each_member's_sign": {"agree": 2, "disagree": 0}, "on_each_pair's_order": {"agree": 1, "disagree": 0}, "mean_difference": 0.0485, "mean_absolute_difference_as_percent_of_the_mean_size": 8.0, "mean_absolute_difference_in_changes_between_members_as_percent_of_their_mean_size": 14.3}}}, {"quantity": "the segregation energy from the middle to the second layer, in eV for each atom of the first-named dopant", "methods_and_checks": ["Single points, in VASP unless another code is named, on r²SCAN+rVV10 structures that the learned potential PET-MAD searched, at 0 K with static nuclei. One-shot HSE06 is HSE06's energy and levels on r²SCAN+rVV10's orbitals, without self-consistency. Each member is in the lowest form that was found to keep its phase and its dopants' depth, and their sites in those needn't be alike. r²SCAN+rVV10's segregation energies, against 4 estimated from annealed surfaces (Y in ZrO2 and Al2O3, Ca in MgO and Mg in Al2O3): 143% off on average (our mark is 50%), and 3 are too large in size; 4 of 4 have the right sign. This missed our marks. Their trends across dopants, and the solution energies, are unchecked. A search with twice the effort, from another seed, found a lower form, by over 0.05 eV a cell, in 3 of 35 of the dopants' depths that keep their phase. The largest gain was 1.05 eV a cell, or 70% of their mean solution energy."], "members": [{"member": "bare", "note": "Its record lists doubts. With the dopants in the middle, the bonds of a face's layer change by 0.38 Å, though the film passes our mark, so the values that count from it include that rearrangement.", "r²SCAN+rVV10": -0.563, "r²SCAN": -0.566, "PBEsol": -0.567, "LDA": -0.593, "one-shot HSE06": -0.604}, {"member": "2 × (H2O taken up) on each face", "note": "Its record lists doubts.", "r²SCAN+rVV10": -0.371, "r²SCAN": -0.312, "PBEsol": -0.43, "LDA": -0.616, "one-shot HSE06": -0.356}], "agreement": {"margin": 0.03, "all methods": {"on_each_member's_sign": {"agree": 2, "disagree": 0}, "on_each_pair's_order": {"agree": 0, "disagree": 0, "too_close_to_tell": 1}}, "r²SCAN against r²SCAN+rVV10": {"on_each_member's_sign": {"agree": 2, "disagree": 0}, "on_each_pair's_order": {"agree": 1, "disagree": 0}, "mean_difference": 0.028, "mean_absolute_difference_as_percent_of_the_mean_size": 6.6, "mean_absolute_difference_in_changes_between_members_as_percent_of_their_mean_size": 32.3}, "PBEsol against r²SCAN+rVV10": {"on_each_member's_sign": {"agree": 2, "disagree": 0}, "on_each_pair's_order": {"agree": 1, "disagree": 0}, "mean_difference": -0.0315, "mean_absolute_difference_as_percent_of_the_mean_size": 6.7, "mean_absolute_difference_in_changes_between_members_as_percent_of_their_mean_size": 28.6}, "LDA against r²SCAN+rVV10": {"on_each_member's_sign": {"agree": 2, "disagree": 0}, "on_each_pair's_order": {"agree": 0, "disagree": 0, "too_close_to_tell": 1}, "mean_difference": -0.138, "mean_absolute_difference_as_percent_of_the_mean_size": 29.4, "mean_absolute_difference_in_changes_between_members_as_percent_of_their_mean_size": 112.0}, "one-shot HSE06 against r²SCAN+rVV10": {"on_each_member's_sign": {"agree": 2, "disagree": 0}, "on_each_pair's_order": {"agree": 1, "disagree": 0}, "mean_difference": -0.013, "mean_absolute_difference_as_percent_of_the_mean_size": 6.0, "mean_absolute_difference_in_changes_between_members_as_percent_of_their_mean_size": 29.2}}}, {"quantity": "the segregation energy from the second to the top layer, in eV for each atom of the first-named dopant", "methods_and_checks": ["Single points, in VASP unless another code is named, on r²SCAN+rVV10 structures that the learned potential PET-MAD searched, at 0 K with static nuclei. One-shot HSE06 is HSE06's energy and levels on r²SCAN+rVV10's orbitals, without self-consistency. Each member is in the lowest form that was found to keep its phase and its dopants' depth, and their sites in those needn't be alike. r²SCAN+rVV10's segregation energies, against 4 estimated from annealed surfaces (Y in ZrO2 and Al2O3, Ca in MgO and Mg in Al2O3): 143% off on average (our mark is 50%), and 3 are too large in size; 4 of 4 have the right sign. This missed our marks. Their trends across dopants, and the solution energies, are unchecked. A search with twice the effort, from another seed, found a lower form, by over 0.05 eV a cell, in 3 of 35 of the dopants' depths that keep their phase. The largest gain was 1.05 eV a cell, or 70% of their mean solution energy."], "members": [{"member": "bare", "note": "Its record lists doubts. With the dopants in the middle, the bonds of a face's layer change by 0.38 Å, though the film passes our mark, so the values that count from it include that rearrangement.", "r²SCAN+rVV10": 0.078, "r²SCAN": 0.069, "PBEsol": 0.079, "LDA": 0.11, "one-shot HSE06": 0.079}, {"member": "2 × (H2O taken up) on each face", "note": "Its record lists doubts.", "r²SCAN+rVV10": -1.356, "r²SCAN": -1.351, "PBEsol": -1.114, "LDA": -1.12, "one-shot HSE06": -1.235}], "agreement": {"margin": 0.03, "all methods": {"on_each_member's_sign": {"agree": 2, "disagree": 0}, "on_each_pair's_order": {"agree": 1, "disagree": 0}}, "r²SCAN against r²SCAN+rVV10": {"on_each_member's_sign": {"agree": 2, "disagree": 0}, "on_each_pair's_order": {"agree": 1, "disagree": 0}, "mean_difference": -0.002, "mean_absolute_difference_as_percent_of_the_mean_size": 1.0, "mean_absolute_difference_in_changes_between_members_as_percent_of_their_mean_size": 1.0}, "PBEsol against r²SCAN+rVV10": {"on_each_member's_sign": {"agree": 2, "disagree": 0}, "on_each_pair's_order": {"agree": 1, "disagree": 0}, "mean_difference": 0.121, "mean_absolute_difference_as_percent_of_the_mean_size": 16.9, "mean_absolute_difference_in_changes_between_members_as_percent_of_their_mean_size": 16.8}, "LDA against r²SCAN+rVV10": {"on_each_member's_sign": {"agree": 2, "disagree": 0}, "on_each_pair's_order": {"agree": 1, "disagree": 0}, "mean_difference": 0.134, "mean_absolute_difference_as_percent_of_the_mean_size": 18.7, "mean_absolute_difference_in_changes_between_members_as_percent_of_their_mean_size": 14.2}, "one-shot HSE06 against r²SCAN+rVV10": {"on_each_member's_sign": {"agree": 2, "disagree": 0}, "on_each_pair's_order": {"agree": 1, "disagree": 0}, "mean_difference": 0.061, "mean_absolute_difference_as_percent_of_the_mean_size": 8.5, "mean_absolute_difference_in_changes_between_members_as_percent_of_their_mean_size": 8.4}}}, {"quantity": "the solution energy in the middle, against free NH3 and H2O at 0 K, in eV for each atom of the first-named dopant", "methods_and_checks": ["Single points, in VASP unless another code is named, on r²SCAN+rVV10 structures that the learned potential PET-MAD searched, at 0 K with static nuclei. One-shot HSE06 is HSE06's energy and levels on r²SCAN+rVV10's orbitals, without self-consistency. Each member is in the lowest form that was found to keep its phase and its dopants' depth, and their sites in those needn't be alike. r²SCAN+rVV10's segregation energies, against 4 estimated from annealed surfaces (Y in ZrO2 and Al2O3, Ca in MgO and Mg in Al2O3): 143% off on average (our mark is 50%), and 3 are too large in size; 4 of 4 have the right sign. This missed our marks. Their trends across dopants, and the solution energies, are unchecked. A search with twice the effort, from another seed, found a lower form, by over 0.05 eV a cell, in 3 of 35 of the dopants' depths that keep their phase. The largest gain was 1.05 eV a cell, or 70% of their mean solution energy."], "members": [{"member": "bare", "note": "Its record lists doubts. With the dopants in the middle, the bonds of a face's layer change by 0.38 Å, though the film passes our mark, so the values that count from it include that rearrangement.", "r²SCAN+rVV10": 2.978, "r²SCAN": 2.902, "PBEsol": 2.646, "LDA": 2.929, "one-shot HSE06": 2.679}, {"member": "2 × (H2O taken up) on each face", "note": "Its record lists doubts.", "r²SCAN+rVV10": 3.016, "r²SCAN": 2.929, "PBEsol": 2.666, "LDA": 2.981, "one-shot HSE06": 2.715}], "agreement": {"margin": 0.03, "all methods": {"on_each_member's_sign": {"agree": 2, "disagree": 0}, "on_each_pair's_order": {"agree": 0, "disagree": 0, "too_close_to_tell": 1}}, "r²SCAN against r²SCAN+rVV10": {"on_each_member's_sign": {"agree": 2, "disagree": 0}, "on_each_pair's_order": {"agree": 0, "disagree": 0, "too_close_to_tell": 1}, "mean_difference": -0.0815, "mean_absolute_difference_as_percent_of_the_mean_size": 2.7, "mean_absolute_difference_in_changes_between_members_as_percent_of_their_mean_size": 28.9}, "PBEsol against r²SCAN+rVV10": {"on_each_member's_sign": {"agree": 2, "disagree": 0}, "on_each_pair's_order": {"agree": 0, "disagree": 0, "too_close_to_tell": 1}, "mean_difference": -0.341, "mean_absolute_difference_as_percent_of_the_mean_size": 11.4, "mean_absolute_difference_in_changes_between_members_as_percent_of_their_mean_size": 47.4}, "LDA against r²SCAN+rVV10": {"on_each_member's_sign": {"agree": 2, "disagree": 0}, "on_each_pair's_order": {"agree": 1, "disagree": 0}, "mean_difference": -0.042, "mean_absolute_difference_as_percent_of_the_mean_size": 1.4, "mean_absolute_difference_in_changes_between_members_as_percent_of_their_mean_size": 36.8}, "one-shot HSE06 against r²SCAN+rVV10": {"on_each_member's_sign": {"agree": 2, "disagree": 0}, "on_each_pair's_order": {"agree": 1, "disagree": 0}, "mean_difference": -0.3, "mean_absolute_difference_as_percent_of_the_mean_size": 10.0, "mean_absolute_difference_in_changes_between_members_as_percent_of_their_mean_size": 5.3}}}, {"quantity": "the solution energy in the top layer, against free NH3 and H2O at 0 K, in eV for each atom of the first-named dopant", "methods_and_checks": ["Single points, in VASP unless another code is named, on r²SCAN+rVV10 structures that the learned potential PET-MAD searched, at 0 K with static nuclei. One-shot HSE06 is HSE06's energy and levels on r²SCAN+rVV10's orbitals, without self-consistency. Each member is in the lowest form that was found to keep its phase and its dopants' depth, and their sites in those needn't be alike. r²SCAN+rVV10's segregation energies, against 4 estimated from annealed surfaces (Y in ZrO2 and Al2O3, Ca in MgO and Mg in Al2O3): 143% off on average (our mark is 50%), and 3 are too large in size; 4 of 4 have the right sign. This missed our marks. Their trends across dopants, and the solution energies, are unchecked. A search with twice the effort, from another seed, found a lower form, by over 0.05 eV a cell, in 3 of 35 of the dopants' depths that keep their phase. The largest gain was 1.05 eV a cell, or 70% of their mean solution energy."], "members": [{"member": "bare", "note": "Its record lists doubts. With the dopants in the middle, the bonds of a face's layer change by 0.38 Å, though the film passes our mark, so the values that count from it include that rearrangement.", "r²SCAN+rVV10": 2.492, "r²SCAN": 2.405, "PBEsol": 2.158, "LDA": 2.446, "one-shot HSE06": 2.154}, {"member": "2 × (H2O taken up) on each face", "note": "Its record lists doubts.", "r²SCAN+rVV10": 1.289, "r²SCAN": 1.266, "PBEsol": 1.122, "LDA": 1.244, "one-shot HSE06": 1.125}], "agreement": {"margin": 0.03, "all methods": {"on_each_member's_sign": {"agree": 2, "disagree": 0}, "on_each_pair's_order": {"agree": 1, "disagree": 0}}, "r²SCAN against r²SCAN+rVV10": {"on_each_member's_sign": {"agree": 2, "disagree": 0}, "on_each_pair's_order": {"agree": 1, "disagree": 0}, "mean_difference": -0.055, "mean_absolute_difference_as_percent_of_the_mean_size": 2.9, "mean_absolute_difference_in_changes_between_members_as_percent_of_their_mean_size": 5.3}, "PBEsol against r²SCAN+rVV10": {"on_each_member's_sign": {"agree": 2, "disagree": 0}, "on_each_pair's_order": {"agree": 1, "disagree": 0}, "mean_difference": -0.25, "mean_absolute_difference_as_percent_of_the_mean_size": 13.3, "mean_absolute_difference_in_changes_between_members_as_percent_of_their_mean_size": 13.9}, "LDA against r²SCAN+rVV10": {"on_each_member's_sign": {"agree": 2, "disagree": 0}, "on_each_pair's_order": {"agree": 1, "disagree": 0}, "mean_difference": -0.0455, "mean_absolute_difference_as_percent_of_the_mean_size": 2.4, "mean_absolute_difference_in_changes_between_members_as_percent_of_their_mean_size": 0.1}, "one-shot HSE06 against r²SCAN+rVV10": {"on_each_member's_sign": {"agree": 2, "disagree": 0}, "on_each_pair's_order": {"agree": 1, "disagree": 0}, "mean_difference": -0.251, "mean_absolute_difference_as_percent_of_the_mean_size": 13.3, "mean_absolute_difference_in_changes_between_members_as_percent_of_their_mean_size": 14.5}}}, {"quantity": "the change in the top's vacuum level over the bottom's, with the dopants in the top layer, in eV", "methods_and_checks": [{"for": ["bare"], "about": "Single points, in VASP unless another code is named, on r²SCAN+rVV10 structures that the learned potential PET-MAD searched, at 0 K with static nuclei. One-shot HSE06 is HSE06's energy and levels on r²SCAN+rVV10's orbitals, without self-consistency. Each member is in the lowest form that was found to keep its phase and its dopants' depth, and their sites in those needn't be alike. It hasn't been checked against measurements. A search with twice the effort, from another seed, found a lower form, by over 0.05 eV a cell, in 3 of 35 of the dopants' depths that keep their phase. The largest gain was 1.05 eV a cell, or 70% of their mean solution energy. A doped film often has several nearly tied forms, and which is lowest can change the vacuum's step by 1 eV, or as much as its whole size."}, {"for": ["2 × (H2O taken up) on each face"], "about": "Single points, in VASP unless another code is named, on r²SCAN+rVV10 structures that the learned potential PET-MAD searched, at 0 K with static nuclei. One-shot HSE06 is HSE06's energy and levels on r²SCAN+rVV10's orbitals, without self-consistency. Each member is in the lowest form that was found to keep its phase and its dopants' depth, and their sites in those needn't be alike. It hasn't been checked against measurements. A search with twice the effort, from another seed, found a lower form, by over 0.05 eV a cell, in 3 of 35 of the dopants' depths that keep their phase. The largest gain was 1.05 eV a cell, or 70% of their mean solution energy. With hydrogen on the faces, the levels depend on which of several nearly tied arrangements is lowest. In 33 of our first 94 watered films with several forms, those within 0.1 eV of each other differed by over 0.5 eV in the vacuum's step, and by up to 1.9 eV, or 30% of an ionisation energy. A doped film often has several nearly tied forms, and which is lowest can change the vacuum's step by 1 eV, or as much as its whole size."}], "members": [{"member": "bare", "note": "Its record lists doubts. With the dopants in the middle, the bonds of a face's layer change by 0.38 Å, though the film passes our mark, so the values that count from it include that rearrangement.", "r²SCAN+rVV10": -0.58, "r²SCAN": -0.58, "PBEsol": -0.55, "LDA": -0.56}, {"member": "2 × (H2O taken up) on each face", "note": "Its record lists doubts.", "r²SCAN+rVV10": -0.29, "r²SCAN": -0.29, "PBEsol": -0.27, "LDA": -0.28}], "agreement": {"margin": 0.05, "all methods": {"on_each_member's_sign": {"agree": 2, "disagree": 0}, "on_each_pair's_order": {"agree": 1, "disagree": 0}}, "r²SCAN against r²SCAN+rVV10": {"on_each_member's_sign": {"agree": 2, "disagree": 0}, "on_each_pair's_order": {"agree": 1, "disagree": 0}, "mean_difference": 0.0, "mean_absolute_difference_as_percent_of_the_mean_size": 0.0, "mean_absolute_difference_in_changes_between_members_as_percent_of_their_mean_size": 0.0}, "PBEsol against r²SCAN+rVV10": {"on_each_member's_sign": {"agree": 2, "disagree": 0}, "on_each_pair's_order": {"agree": 1, "disagree": 0}, "mean_difference": 0.025, "mean_absolute_difference_as_percent_of_the_mean_size": 5.7, "mean_absolute_difference_in_changes_between_members_as_percent_of_their_mean_size": 3.4}, "LDA against r²SCAN+rVV10": {"on_each_member's_sign": {"agree": 2, "disagree": 0}, "on_each_pair's_order": {"agree": 1, "disagree": 0}, "mean_difference": 0.015, "mean_absolute_difference_as_percent_of_the_mean_size": 3.4, "mean_absolute_difference_in_changes_between_members_as_percent_of_their_mean_size": 3.4}}}]}